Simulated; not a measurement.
{"subject": "A step of wet etching: the Ge–Ge bond of Ge(GeH₃)(OH)F–GeH₃, attacked in water by HF₂⁻, with 3 further water molecules", "context": "The cluster is a free molecule that stands for one site of germanium, with no lattice to hold it. The etchant is met in buffered and dilute HF. Clusters and etchants are crossed systematically, so this needn't be a workable etch, and one step's rate isn't a film's etch rate.", "cluster_smiles": "[OH][Ge:1]([F])([GeH3])[GeH3:2]", "etchant_smiles": "[F-:3].F", "numbered_atoms": "1 is the centre, 2 leaves it, and 3 or an atom like it attacks. Protons on N, O, S and halogens are free to move, so the names are of the starting forms.", "total_charge": -1, "method": {"search": "A learned potential (OrbMol-v2), with a correction for the solvent that we fitted to DFT, searched at random for the complexes, intermediates and saddles, with protons passing directly or by way of the other molecules. It kept only paths on which the named etchant breaks the named bond, though a water may bind the centre too, and which leave the cluster's other bonds whole. So an attack by another of the molecules, on another bond or on a capping group may be faster. Most of that search ran on a quicker network that we taught to copy the potential, which then refined the lowest. All structures are closed shells, so no path by way of radicals, or of the solid's own electrons and holes, was searched.", "structures_and_vibrations": "B3LYP-D4 in PySCF, in a C-PCM continuum of water with SMD's radii (but at least 2 Å for metals), then converged the lowest candidates, followed each saddle downhill to both its ends by relaxations in short steps, and gave the vibrations, by differences of its forces. Its basis is def2-SVP on H to F, and def2-TZVP on heavier atoms without the main groups' f functions, with diffuse functions on N, chalcogens and halogens. Every structure, vibration and energy here is from DFT or beyond. ", "energies": "Final energies are single points by PySCF, in the def2-TZVPD basis with density fitting, in SMD's continuum of water at 25 °C, with SMD18's radii for Br and I and at least 2 Å for each metal. Elements past Kr have def2's scalar-relativistic core potentials, and there is no other relativity, no spin–orbit coupling and no counterpoise correction. The second continuum is C-PCM, with 1.2 times the van der Waals radii (1.32 Å for H, and at least 2.4 Å for metals) and no surface tensions. The values in a vacuum are on the same structures. There most ions with two or more negative charges don't bind their last electrons, which only the basis holds in. CCSD(T) is a composite estimate of its basis limit in a vacuum, with ωB97M-V's solvation energy added: Hartree–Fock in quadruple zeta, MP2's correlation extrapolated from triple and quadruple zeta (both by PySCF), and Psi4's DLPNO-CCSD(T) less its local MP2 in triple zeta, with its normal cut-offs, but for a tight one on pairs and looser ones on triples. The bases are jun-cc-pV(n+d)Z for H, B to F and Al to Cl, cc-pwCVnZ for the d block, and aug-cc-pwCVnZ less its highest diffuse shell for the heavier p block, with core potentials from Cu on. The d block's outer cores and the heavier p block's d shells are correlated, and other cores are frozen. On 14 small reactions of ours, the local approximation was 0.014 eV (0.6% of their mean size) from canonical CCSD(T) on average, and at most 0.04 eV (3%), and bound every complex a little too weakly.", "charges_and_bond_orders": "Charges, Wiberg's bond orders (both in intrinsic atomic orbitals) and frontier levels are ωB97M-V's in SMD. Atoms are numbered by their lines in that point's own structure, and angles are in degrees.", "free_energies": "A free energy adds to each method's energy the zero-point and thermal terms of a rigid rotor and harmonic oscillator, with Grimme's free-rotor entropy for soft modes, at 1 mol/L. Each state is the lowest arrangement that was found for it, with no symmetry number or entropy of conformers, so values are for one bond. Changes of conformer and of hydrogen bonds, the moves of protons away from an intermediate's centre or within the reactants' and products' complexes, and a metal's uptake of water are all taken to be fast.", "barriers_and_rates": "The barrier is the largest rise in free energy along the path, from the separate reactants, their complex, or any intermediate that is reached before that rise's top. B3LYP-D4, with estimated thermal terms, judges which minima off the path are so reached. But where such a minimum seemed deep enough to raise the barrier, and its way in lay within about 30 kJ/mol of that top, ωB97M-V at 25 °C settles it for all methods. Every method's barrier is along the path that is lowest by ωB97M-V, which needn't be its own lowest. Rates are Eyring's, with no tunnelling or recrossing. The continuum is that of pure water at 25 °C at every temperature, which is a rough stand-in for a hot or concentrated bath, and its own entropy is counted in the energy. Bringing molecules together costs a gas's entropy here, so a barrier from the separate reactants probably grows too fast with temperature, by roughly 15 kJ/mol in 100 K, and these rates give no reliable activation energy."}, "known_errors": "These calculations missed their check against measurements, in every method. On 31 measured rates of molecules in water, ωB97M-V's barriers are 13 kJ/mol (17%) off on average, which is over a hundredfold in rate. It orders 49 of 53 clearly different pairs of molecules' rates rightly, but its differences are about as far off as the measured ones are large. Against 19 etch rates of Si, Ge and their compounds, each taken as one site's barrier, it's 27 kJ/mol (30%) off, and orders only 16 of 21 clear pairs rightly, so it doesn't predict selectivities. Its 22 activation energies are 30 kJ/mol (51%) too low on average. No molecule tested an oxidation, fluoride's attack on Si, or any bond of Si or Ge but Si–O, and nothing tested HfO₂, ZrO₂, a low-k film or any III–V compound but AlN. For bonds of Ge, ωB97M-V rightly makes SiGe slower than Si in TMAH, but with a barrier 40 kJ/mol (46%) too high. That of Ge in H₂O₂ is 57 (83%) too high, which wrongly makes it slower than Si there, though it really etches far faster. In our own tests, three new searches in place of the one, with an earlier and less thorough way of following them up, moved 102 barriers by 4 kJ/mol (6%) on average, 13 of them by over 10, and by at most 26. Converging and vibrating the structures again in a triple-zeta basis on every atom moved 21 smaller cases' barriers by 1.2 kJ/mol (1.4%) on average, and by at most 4. The forces leave out the grid's response. Adding it, on a finer grid, moved 34 structures' free energies by 0.3 kJ/mol on average (0.4% of a typical barrier), and by at most 3.", "separate_reactants": {"about": "The zero of every level is the cluster alone at 1 mol/L, and the etchant together with its waters at 1 mol/L, each in the continuum. The etchant's waters are arranged as in a further search, for forms with fewer hydrogen bonds, whose softer vibrations lower the free energy. ", "cluster": {"centre": "Ge2", "centre's_charge": 0.97, "centre's_neighbours": [{"atoms": "Ge2–Ge5", "group": "GeH₃, which leaves", "length_ang": 2.445, "bond_order": 0.94, "charge": 0.29}, {"atoms": "Ge2–O1", "group": "OH", "length_ang": 1.816, "bond_order": 0.78, "charge": -0.88, "hydrogen_bonds_accepted": 0, "angle_from_the_leaving_atom": 106}, {"atoms": "Ge2–F3", "group": "F", "length_ang": 1.824, "bond_order": 0.57, "charge": -0.61, "hydrogen_bonds_accepted": 0, "angle_from_the_leaving_atom": 105}, {"atoms": "Ge2–Ge4", "group": "GeH₃", "length_ang": 2.45, "bond_order": 0.93, "charge": 0.27, "angle_from_the_leaving_atom": 126}], "highest_filled_eV": -9.304, "lowest_empty_eV": 0.899}, "etchant_with_its_waters": {"molecules": "HF₂⁻ + 3 H₂O", "highest_filled_eV": -11.33, "imaginary_modes_counted_as_real_per_cm": ["52i"]}}, "mechanism": "associative: the centre takes a new group, and the bond breaks afterwards", "lowest_path_found": [{"point": "the reactants' complex", "molecules": "Ge₃H₇OF + HF₂⁻ + 3 H₂O", "free_energy_at_25_C_kJ_per_mol": {"ωB97M-V": 26.5, "PBE0-D3(BJ)": 22.9, "r²SCAN-D4": 18.8, "LC-ωPBE-D3(BJ)": 29.9, "ωB97M-V in C-PCM": 25.9}, "energy_without_thermal_terms_by_ωB97M-V_kJ_per_mol": -40.8, "centre": "Ge2", "centre's_charge": 0.94, "centre's_neighbours": [{"atoms": "Ge2–Ge5", "group": "GeH₃, which leaves", "length_ang": 2.45, "bond_order": 0.94, "charge": 0.28}, {"atoms": "Ge2–O1", "group": "OH", "length_ang": 1.81, "bond_order": 0.79, "charge": -0.84, "hydrogen_bonds_accepted": 1, "angle_from_the_leaving_atom": 111}, {"atoms": "Ge2–F3", "group": "F", "length_ang": 1.839, "bond_order": 0.55, "charge": -0.59, "hydrogen_bonds_accepted": 1, "angle_from_the_leaving_atom": 104}, {"atoms": "Ge2–Ge4", "group": "GeH₃", "length_ang": 2.444, "bond_order": 0.94, "charge": 0.29, "angle_from_the_leaving_atom": 127}]}, {"point": "saddle 1", "what": "Between the two ends of its descents, Ge2–F6 forms, H18 moves from O10 to F7 and H23 moves from F6 to O10.", "unstable_mode_per_cm": "13i", "that_mode_mostly_changes": ["Ge2–F6", "O10–H23", "F6–H23"], "free_energy_at_25_C_kJ_per_mol": {"ωB97M-V": 46.2, "PBE0-D3(BJ)": 41.7, "r²SCAN-D4": 32.2, "LC-ωPBE-D3(BJ)": 47.6, "ωB97M-V in C-PCM": 34.2}, "energy_without_thermal_terms_by_ωB97M-V_kJ_per_mol": -28.6, "centre": "Ge2", "centre's_charge": 0.96, "centre's_neighbours": [{"atoms": "Ge2–Ge5", "group": "GeH₃, which leaves", "length_ang": 2.445, "bond_order": 0.93, "charge": 0.27}, {"atoms": "Ge2–O1", "group": "OH", "length_ang": 1.806, "bond_order": 0.79, "charge": -0.86, "hydrogen_bonds_accepted": 1, "angle_from_the_leaving_atom": 114}, {"atoms": "Ge2–F3", "group": "F", "length_ang": 1.842, "bond_order": 0.54, "charge": -0.63, "hydrogen_bonds_accepted": 0, "angle_from_the_leaving_atom": 103}, {"atoms": "Ge2–Ge4", "group": "GeH₃", "length_ang": 2.444, "bond_order": 0.94, "charge": 0.28, "angle_from_the_leaving_atom": 124}, {"atoms": "Ge2–F6", "group": "FH", "length_ang": 2.752, "bond_order": 0.07, "charge": -0.63, "hydrogen_bonds_accepted": 0, "angle_from_the_leaving_atom": 75}], "other_changing_bonds": [{"atoms": "F6–H23", "length_ang": 1.121, "bond_order": 0.43}, {"atoms": "F7–H18", "length_ang": 1.436, "bond_order": 0.2}, {"atoms": "O10–H18", "length_ang": 1.034, "bond_order": 0.64}, {"atoms": "O10–H23", "length_ang": 1.232, "bond_order": 0.41}]}, {"point": "intermediate 1", "what": "an adduct", "molecules": "Ge₃H₇OF₂⁻ + HF + 3 H₂O", "free_energy_at_25_C_kJ_per_mol": {"ωB97M-V": 29.5, "PBE0-D3(BJ)": 30.9, "r²SCAN-D4": 18.5, "LC-ωPBE-D3(BJ)": 35.1, "ωB97M-V in C-PCM": 20.3}, "energy_without_thermal_terms_by_ωB97M-V_kJ_per_mol": -50.6, "centre": "Ge2", "centre's_charge": 0.99, "centre's_neighbours": [{"atoms": "Ge2–Ge5", "group": "GeH₃, which leaves", "length_ang": 2.44, "bond_order": 0.93, "charge": 0.26}, {"atoms": "Ge2–O1", "group": "OH", "length_ang": 1.849, "bond_order": 0.69, "charge": -0.83, "hydrogen_bonds_accepted": 1, "angle_from_the_leaving_atom": 115}, {"atoms": "Ge2–F3", "group": "F", "length_ang": 1.986, "bond_order": 0.38, "charge": -0.66, "hydrogen_bonds_accepted": 1, "angle_from_the_leaving_atom": 94}, {"atoms": "Ge2–Ge4", "group": "GeH₃", "length_ang": 2.446, "bond_order": 0.93, "charge": 0.24, "angle_from_the_leaving_atom": 127}, {"atoms": "Ge2–F6", "group": "F", "length_ang": 1.982, "bond_order": 0.38, "charge": -0.65, "hydrogen_bonds_accepted": 1, "angle_from_the_leaving_atom": 91}]}, {"point": "held point 1", "what": "No lower saddle was found for this part, in which Ge2–Ge5 breaks. In its place this is the structure relaxed with Ge2–Ge5 held apart, from which DFT falls to the bonded side when it's let go.", "force_left_on_that_bond_eV_per_ang": 0.07, "free_energy_at_25_C_kJ_per_mol": {"ωB97M-V": 130.7, "PBE0-D3(BJ)": 132.1, "r²SCAN-D4": 122.7, "LC-ωPBE-D3(BJ)": 155.2, "ωB97M-V in C-PCM": 124.3}, "energy_without_thermal_terms_by_ωB97M-V_kJ_per_mol": 55.7, "centre": "Ge2", "centre's_charge": 1.42, "centre's_neighbours": [{"atoms": "Ge2–Ge5", "group": "GeH₃, which leaves", "length_ang": 3.998, "bond_order": 0.04, "charge": -0.39}, {"atoms": "Ge2–O1", "group": "OH", "length_ang": 1.776, "bond_order": 0.8, "charge": -0.85, "hydrogen_bonds_accepted": 1, "angle_from_the_leaving_atom": 80}, {"atoms": "Ge2–F3", "group": "F", "length_ang": 1.784, "bond_order": 0.61, "charge": -0.59, "hydrogen_bonds_accepted": 0, "angle_from_the_leaving_atom": 78}, {"atoms": "Ge2–Ge4", "group": "GeH₃", "length_ang": 2.446, "bond_order": 0.9, "charge": 0.32, "angle_from_the_leaving_atom": 72}, {"atoms": "Ge2–F6", "group": "F", "length_ang": 1.791, "bond_order": 0.6, "charge": -0.59, "hydrogen_bonds_accepted": 0, "angle_from_the_leaving_atom": 175}]}, {"point": "intermediate 2", "what": "an intermediate with the bond broken and a new group on the centre", "molecules": "Ge₂H₄OF₂ + GeH₃⁻ + HF + 3 H₂O", "free_energy_at_25_C_kJ_per_mol": {"ωB97M-V": 124.1, "PBE0-D3(BJ)": 123.0, "r²SCAN-D4": 112.7, "LC-ωPBE-D3(BJ)": 145.5, "ωB97M-V in C-PCM": 120.3}, "energy_without_thermal_terms_by_ωB97M-V_kJ_per_mol": 53.4, "centre": "Ge2", "centre's_charge": 1.43, "centre's_neighbours": [{"atoms": "Ge2–Ge5", "group": "GeH₃, which leaves", "length_ang": 4.142, "bond_order": 0, "charge": -0.39}, {"atoms": "Ge2–O1", "group": "OH", "length_ang": 1.779, "bond_order": 0.8, "charge": -0.83, "hydrogen_bonds_accepted": 1, "angle_from_the_leaving_atom": 53}, {"atoms": "Ge2–F3", "group": "F", "length_ang": 1.793, "bond_order": 0.6, "charge": -0.57, "hydrogen_bonds_accepted": 1, "angle_from_the_leaving_atom": 139}, {"atoms": "Ge2–Ge4", "group": "GeH₃", "length_ang": 2.447, "bond_order": 0.9, "charge": 0.32, "angle_from_the_leaving_atom": 72}, {"atoms": "Ge2–F6", "group": "F", "length_ang": 1.783, "bond_order": 0.62, "charge": -0.59, "hydrogen_bonds_accepted": 0, "angle_from_the_leaving_atom": 118}]}, {"point": "saddle 2", "what": "Between the two ends of its descents, H20 moves from O8 to Ge5.", "unstable_mode_per_cm": "928i", "that_mode_mostly_changes": ["O8–H20", "Ge5–H20"], "free_energy_at_25_C_kJ_per_mol": {"ωB97M-V": 134.4, "PBE0-D3(BJ)": 130.5, "r²SCAN-D4": 114.1, "LC-ωPBE-D3(BJ)": 148.0, "ωB97M-V in C-PCM": 132.2}, "energy_without_thermal_terms_by_ωB97M-V_kJ_per_mol": 65.2, "centre": "Ge2", "centre's_charge": 1.43, "centre's_neighbours": [{"atoms": "Ge2–Ge5", "group": "GeH₃, which leaves", "length_ang": 4.405, "bond_order": 0, "charge": -0.19}, {"atoms": "Ge2–O1", "group": "OH", "length_ang": 1.761, "bond_order": 0.85, "charge": -0.89, "hydrogen_bonds_accepted": 0, "angle_from_the_leaving_atom": 65}, {"atoms": "Ge2–F3", "group": "F", "length_ang": 1.806, "bond_order": 0.58, "charge": -0.58, "hydrogen_bonds_accepted": 1, "angle_from_the_leaving_atom": 143}, {"atoms": "Ge2–Ge4", "group": "GeH₃", "length_ang": 2.45, "bond_order": 0.9, "charge": 0.31, "angle_from_the_leaving_atom": 65}, {"atoms": "Ge2–F6", "group": "F", "length_ang": 1.784, "bond_order": 0.62, "charge": -0.59, "hydrogen_bonds_accepted": 0, "angle_from_the_leaving_atom": 117}], "other_changing_bonds": [{"atoms": "Ge5–H20", "length_ang": 1.919, "bond_order": 0.48}, {"atoms": "O8–H20", "length_ang": 1.188, "bond_order": 0.44}], "other_imaginary_modes_counted_as_real_per_cm": ["48i"]}, {"point": "the products' complex", "molecules": "Ge₂H₄OF₃⁻ + GeH₄ + 3 H₂O", "free_energy_at_25_C_kJ_per_mol": {"ωB97M-V": -0.5, "PBE0-D3(BJ)": 21.3, "r²SCAN-D4": -0.9, "LC-ωPBE-D3(BJ)": 11.0, "ωB97M-V in C-PCM": -8.4}, "energy_without_thermal_terms_by_ωB97M-V_kJ_per_mol": -71.4, "centre": "Ge2", "centre's_charge": 1.44, "centre's_neighbours": [{"atoms": "Ge2–Ge5", "group": "GeH₄, which leaves", "length_ang": 4.256, "bond_order": 0, "charge": 0.38}, {"atoms": "Ge2–O1", "group": "OH", "length_ang": 1.807, "bond_order": 0.74, "charge": -0.84, "hydrogen_bonds_accepted": 1}, {"atoms": "Ge2–F3", "group": "F", "length_ang": 1.802, "bond_order": 0.58, "charge": -0.6, "hydrogen_bonds_accepted": 0}, {"atoms": "Ge2–Ge4", "group": "GeH₃", "length_ang": 2.437, "bond_order": 0.9, "charge": 0.26}, {"atoms": "Ge2–F6", "group": "F", "length_ang": 1.909, "bond_order": 0.43, "charge": -0.64, "hydrogen_bonds_accepted": 1}, {"atoms": "Ge2–F7", "group": "F", "length_ang": 1.933, "bond_order": 0.42, "charge": -0.64, "hydrogen_bonds_accepted": 1}]}], "barrier": {"at_25_C_kJ_per_mol": {"ωB97M-V": 134.4, "PBE0-D3(BJ)": 132.1, "r²SCAN-D4": 122.7, "LC-ωPBE-D3(BJ)": 155.2, "ωB97M-V in C-PCM": 132.2}, "range_over_the_methods_kJ_per_mol": 32.5, "that_range_as_percent_of_ωB97M-V's_barrier": 24, "by_ωB97M-V_it_runs": "from the separate reactants to saddle 2", "its_parts_by_ωB97M-V_kJ_per_mol": {"energy_in_a_vacuum": 0.7, "the_continuum": 64.5, "zero_point_energy": 2.0, "thermal_enthalpy": -7.9, "minus_T_times_entropy": 75.0}, "the_same_rise_by_the_structures'_B3LYP-D4_kJ_per_mol": 146.1}, "rates": [{"celsius": 25, "barrier_by_ωB97M-V_kJ_per_mol": 134.4, "log10_of_the_rate_per_second_with_1_mol_per_L_of_etchant": {"ωB97M-V": -10.8, "PBE0-D3(BJ)": -10.4, "r²SCAN-D4": -8.7, "LC-ωPBE-D3(BJ)": -14.4, "ωB97M-V in C-PCM": -10.4}, "log10_of_the_dilute_rate_constant_from_the_separate_reactants_by_ωB97M-V_L_per_mol_s": -10.8}, {"celsius": 80, "barrier_by_ωB97M-V_kJ_per_mol": 147.4, "log10_of_the_rate_per_second_with_1_mol_per_L_of_etchant": {"ωB97M-V": -8.9, "PBE0-D3(BJ)": -8.6, "r²SCAN-D4": -7.2, "LC-ωPBE-D3(BJ)": -12.0, "ωB97M-V in C-PCM": -8.6}}], "net_reaction": {"about": "That bond's reaction with the neutral reagent, between separate molecules in the continuum with no explicit water, each at 1 mol/L but for water, which is pure. Against eight measured equilibria, ωB97M-V's net reactions are 28 kJ/mol (109%) too favourable for the four in which HF replaces a borate's OH, and 6 (47%) off on average for the rest. Against the NBS tables (Wagman et al., J. Phys. Chem. Ref. Data 11, Suppl. 2, 1982), ωB97M-V in SMD hydrates a lone HF 14 kJ/mol (43%) too weakly, and a water 4 kJ/mol (16%) too strongly, which by itself makes the side with HF too high.", "smiles": "F + [OH][Ge]([F])([GeH3])[GeH3] >> [GeH4] + [OH][Ge]([F])([F])[GeH3]", "free_energy_at_25_C_kJ_per_mol": {"ωB97M-V": -52.9, "PBE0-D3(BJ)": -39.0, "r²SCAN-D4": -53.5, "LC-ωPBE-D3(BJ)": -47.8, "CCSD(T)": -44.2, "ωB97M-V in C-PCM": -50.1}, "energy_without_thermal_terms_by_ωB97M-V_kJ_per_mol": -40.6}, "other_saddles_or_held_points": {"about": "These are the structures' own B3LYP-D4 energies, with no thermal terms, above the reactants' complex. None is on the paths above.", "list": [{"between": ["the reactants' complex", "an adduct"], "is_a_saddle": false, "energy_kJ_per_mol": 36.5, "changing_bonds_ang": ["Ge–F 3.37"]}, {"between": ["an adduct", "an adduct"], "is_a_saddle": true, "energy_kJ_per_mol": 57.9, "changing_bonds_ang": ["Ge–F 2.42"]}, {"between": ["an intermediate with the bond broken and a new group on the centre", "an adduct"], "is_a_saddle": true, "energy_kJ_per_mol": 122.9, "changing_bonds_ang": ["Ge–Ge 3.42"]}, {"between": ["the products' complex", "an intermediate with the bond broken and a new group on the centre"], "is_a_saddle": true, "energy_kJ_per_mol": 130.1, "changing_bonds_ang": ["O–H 1.23", "Ge–H 1.88"]}, {"between": ["the reactants' complex", "intermediate 2"], "is_a_saddle": true, "energy_kJ_per_mol": 132.8, "changing_bonds_ang": ["Ge–Ge 3.62"]}]}, "starts_in_the_search": 8453, "doubts": ["Some of these results are doubtful; see the notes after them."], "series": ["Ge(GeH₃)–GeH₃, with OH or F on the centre, in which what changes is the number of F groups on the centre", "Ge(GeH₃)(OH)F–GeH₃ with each etchant"], "structures_ang": {"the separate cluster": ["O -1.990 0.228 -0.799", "Ge -0.209 0.213 -0.445", "F 0.471 0.876 -2.003", "Ge 0.641 -2.082 -0.338", "Ge 0.172 1.975 1.207", "H -2.267 -0.562 -1.291", "H 2.178 -2.042 -0.369", "H 0.099 -2.859 -1.550", "H 0.154 -2.727 0.970", "H -0.319 1.479 2.577", "H 1.679 2.272 1.261", "H -0.609 3.229 0.779"], "the reactants' complex": ["O 0.381 -1.332 -0.006", "Ge 0.614 -0.166 -1.370", "F -0.785 0.993 -1.085", "Ge -0.033 -1.348 -3.408", "Ge 2.617 1.206 -1.042", "F 1.473 -0.559 2.289", "F 0.016 0.988 3.135", "O -2.241 -1.800 0.637", "O -0.624 2.715 1.129", "O -2.461 -0.187 2.933", "H 0.816 -1.039 0.834", "H -1.383 -2.042 -3.156", "H -0.158 -0.327 -4.550", "H 1.051 -2.387 -3.739", "H 3.845 0.285 -1.121", "H 2.670 2.258 -2.162", "H 2.540 1.886 0.334", "H 0.781 0.191 2.710", "H -2.763 -1.423 -0.087", "H -1.300 -1.650 0.371", "H -0.696 2.134 0.350", "H -0.384 2.108 1.863", "H -2.396 -0.740 2.123", "H -1.581 0.236 3.017"], "saddle 1": ["O -1.277 0.410 0.888", "Ge -0.561 -1.216 1.210", "F -1.831 -1.842 2.389", "Ge -0.884 -2.679 -0.721", "Ge 1.465 -1.163 2.577", "F 1.459 -0.496 -0.514", "F 0.155 2.388 1.577", "O 0.053 2.679 -2.412", "O -1.973 1.022 -1.647", "O 1.598 1.847 -0.350", "H -0.715 1.183 1.223", "H -2.152 -3.533 -0.520", "H -1.026 -1.848 -2.008", "H 0.337 -3.608 -0.845", "H 1.091 -1.431 4.050", "H 2.408 -2.275 2.087", "H 2.165 0.200 2.464", "H 1.025 2.113 0.469", "H 0.385 2.396 -3.277", "H -1.721 0.774 -0.716", "H -1.934 0.186 -2.137", "H -0.705 2.069 -2.211", "H 1.533 0.620 -0.438", "H 1.105 2.202 -1.138"], "intermediate 1": ["O -0.349 -0.082 -1.672", "Ge 0.229 -1.153 -0.281", "F -1.672 -1.693 -0.083", "Ge 0.260 -0.219 1.980", "Ge 0.974 -3.378 -0.950", "F 2.027 -0.411 -0.662", "F -1.999 2.863 0.302", "O -0.108 2.501 -1.102", "O 2.337 2.132 0.029", "O -3.277 0.379 0.671", "H -1.294 -0.257 -1.811", "H -0.669 -1.038 2.899", "H -0.203 1.248 1.987", "H 1.695 -0.282 2.545", "H 1.597 -3.307 -2.360", "H 2.052 -3.874 0.035", "H -0.189 -4.390 -0.964", "H -1.144 2.723 -0.293", "H 0.758 2.510 -0.617", "H -0.205 1.544 -1.381", "H 2.336 2.164 0.998", "H 2.296 1.167 -0.192", "H -2.678 -0.349 0.394", "H -2.772 1.203 0.528"], "held point 1": ["O 0.375 1.789 0.093", "Ge -1.373 2.008 0.315", "F -2.015 1.837 -1.341", "Ge -2.682 0.947 2.088", "Ge -1.206 -1.952 -0.204", "F -1.478 3.794 0.390", "F 3.491 -1.070 0.050", "O 2.117 -1.338 -1.892", "O 1.260 1.132 -2.418", "O 1.418 -0.140 1.612", "H 0.759 1.067 0.676", "H -1.744 -0.059 2.755", "H -3.092 2.087 3.030", "H -3.880 0.297 1.393", "H -0.105 -2.622 -1.185", "H -1.963 -3.354 0.013", "H -0.277 -2.179 1.100", "H 0.905 1.416 -1.539", "H 1.319 -1.849 -1.634", "H 2.901 -1.198 -0.801", "H 0.493 1.142 -3.012", "H 1.776 -0.428 -2.137", "H 2.222 -0.452 1.143", "H 0.782 -0.876 1.505"], "intermediate 2": ["O 0.657 1.584 0.612", "Ge 0.980 1.425 -1.130", "F -0.503 2.141 -1.840", "Ge 1.656 -0.666 -2.207", "Ge 2.010 -1.245 1.864", "F 2.066 2.802 -1.452", "F -2.213 -1.757 -0.490", "O -1.421 -1.049 1.662", "O -2.961 0.849 -1.191", "O -2.050 1.575 1.380", "H -1.689 -0.089 1.684", "H 0.556 -1.668 -1.854", "H 1.728 -0.345 -3.703", "H 3.014 -1.012 -1.595", "H 2.352 -1.705 3.352", "H 2.199 -2.682 1.201", "H 3.475 -0.724 1.517", "H 0.927 0.744 1.084", "H -1.843 -1.481 0.440", "H -0.428 -1.029 1.684", "H -2.728 -0.094 -1.071", "H -2.168 1.250 -1.591", "H -2.497 1.420 0.517", "H -1.120 1.758 1.126"], "saddle 2": ["O 0.744 -0.541 -2.182", "Ge -0.393 0.794 -2.022", "F -1.985 0.071 -2.472", "Ge -0.694 2.349 -0.153", "Ge 2.776 0.705 1.036", "F -0.047 1.672 -3.537", "F 0.287 -2.556 -0.678", "O 0.796 -1.630 1.569", "O -2.275 -1.943 -0.409", "O -1.718 -0.805 2.013", "H -0.091 -1.243 1.829", "H -2.194 2.665 -0.155", "H -0.236 1.630 1.114", "H 0.165 3.568 -0.499", "H 4.319 0.414 0.833", "H 2.521 1.572 -0.260", "H 2.894 1.883 2.085", "H 0.568 -1.322 -1.568", "H 0.628 -2.049 0.643", "H 1.550 -0.730 1.387", "H -1.338 -2.234 -0.556", "H -2.435 -1.294 -1.117", "H -2.028 -1.136 1.130", "H -1.812 0.159 1.970"], "the products' complex": ["O 1.269 0.645 0.482", "Ge 1.290 -0.005 -1.204", "F 2.957 0.149 -1.869", "Ge -0.506 -0.927 -2.569", "Ge -1.856 -1.211 1.396", "F 0.976 1.771 -1.831", "F 1.830 -1.745 -0.559", "O -0.518 2.385 1.594", "O -1.314 3.039 -1.028", "O 2.044 -1.577 2.098", "H 1.510 -0.041 1.142", "H 0.081 -1.163 -3.972", "H -0.984 -2.254 -1.964", "H -1.651 0.093 -2.641", "H -2.008 -0.245 0.212", "H -1.404 -0.430 2.642", "H -3.212 -1.884 1.685", "H -0.816 -2.289 1.056", "H -1.152 1.835 2.080", "H 0.123 1.736 1.209", "H -1.179 2.885 -0.068", "H -0.530 2.603 -1.422", "H 2.078 -1.879 1.163", "H 2.972 -1.491 2.366"]}, "notes_on_the_results": {"doubts": ["For saddle 1: the surface is so flat that the vibrations don't confirm it as a saddle."]}, "run_times": ["search by a learned potential (OrbMol-v2) plus a model of solvation (24 atoms): 601 s on 32 vCPUs (Intel Xeon).", "convergence of saddles, with the descents to their ends, by B3LYP-D4 in C-PCM water, in PySCF, 8 runs (24 atoms): 572 to 1,912 s each on 8 vCPUs (AMD EPYC, Intel Xeon).", "relaxation of the lowest candidates by B3LYP-D4 in C-PCM water, in PySCF, 4 runs (24 atoms): 518 to 616 s each on 8 vCPUs (AMD EPYC, Intel Xeon).", "vibrations by B3LYP-D4 in C-PCM water, in PySCF, 8 runs (12 to 24 atoms): 124 to 1,475 s each on 16 vCPUs (AMD EPYC, Intel Xeon).", "def2-TZVPD single points in PySCF, in four functionals in SMD water, and in ωB97M-V also in C-PCM and a vacuum, 15 runs (2 to 24 atoms): 11 to 1,876 s each on 4 vCPUs (AMD EPYC, Intel Xeon).", "search by a learned potential (OrbMol-v2) plus a model of solvation, 2 runs (12 atoms): 44 to 333 s each on 16 vCPUs (AMD EPYC).", "relaxation of the lowest candidates by B3LYP-D4 in C-PCM water, in PySCF, 5 runs (2 to 12 atoms): 12 to 259 s each on 4 vCPUs (AMD EPYC).", "vibrations by B3LYP-D4 in C-PCM water, in PySCF, 4 runs (2 to 12 atoms): 7 to 189 s each on 4 vCPUs (AMD EPYC).", "search by a learned potential (OrbMol-v2) plus a model of solvation, 3 runs (2 to 9 atoms): 11 to 168 s each on 4 vCPUs (AMD EPYC)."]}